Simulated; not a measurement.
{"formula": "FeAuTe4", "space_group": "C2/m", "property": "Bader charges", "method": {"name": "r²SCAN+rVV10, with Bader's analysis of the density", "program": "our DFT code", "known_error": "In our tests on over 100 crystals, our DFT code's and VASP's mean charges of an element differed by 0.01 e in the median, and by about 0.3 e at most, in perchlorates, where our DFT code's match a calculation with all the electrons."}, "notes": ["Sites are numbered by element in the order of the structure's list, and are given only where an element's atoms differ by 0.05 e or more.", "A Bader charge is not an oxidation state: in a salt it's usually smaller, and in an alloy it also counts how the atoms share the space.", "Our own script averages the atoms' charges, and gives any maximum of the density on a bond between two like atoms of a non-metal or metalloid to those atoms.", "Electrons between the atoms, as in an electride, count as an atom's unless the density has a maximum there.", "The values leave out spin–orbit coupling.", "The remaining notes are on the crystal's structure and ground state.", "r²SCAN+rVV10 can give a metal moments that are too large, or that the real one lacks, and can choose the wrong order."], "structure": {"cell": {"a": 12.879, "b": 4.004, "c": 7.122, "beta": 123.6}, "sites": [["Fe", "2a", 0, 0, 0], ["Au", "2d", 0, 0.5, 0.5], ["Te", "4i", 0.1464, 0, 0.8439], ["Te", "4i", 0.3735, 0, 0.7014]], "relaxed_in": "r²SCAN+rVV10", "starting_structure": "a calculated one from the Alexandria database"}, "values": {"mean_charges_e": {"Fe": 0.6, "Au": -0.28, "Te": -0.08}, "charges_of_unlike_sites_e": {"Te1": 0.0, "Te2": -0.16}, "mean_basin_volumes_Å3": {"Fe": 12.9, "Au": 22.6, "Te": 29.4}}, "ground_state": {"method": "r²SCAN+rVV10", "program": "our DFT code", "energy_above_hull_meV_per_atom": 53, "magnetic_order": "ferromagnetic"}, "run_times": {"this_property": ["Our DFT code, r²SCAN+rVV10 single point with Bader charges (6 atoms, 576 k-points, spin-polarised): 51 s on 16 vCPUs (AMD EPYC)."]}}